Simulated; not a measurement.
{"material": "amorphous SiO₂/largely crystalline HfO₂ with an oxide layer of 50% In and 50% Li, at 3.6×10¹⁴ cations/cm²", "family": "thinner and thicker dipole layers between amorphous silica and largely crystalline hafnia", "design": {"dopant": "Li", "codopant": "In", "share": 50, "cations": 4}, "added_cations_1e14_per_cm2": {"In": 1.81, "Li": 1.81}, "method": "Learned potentials made this structure. NEP89 quenched the two films, and PET-MAD relaxed them, and then, with every mass set to 25 u, melted the middle of the stack at 5000 K, held it at 3200 K for 4.5 ps, cooled it to 1400 K in 9 ps and then to 100 K, and relaxed it. r²SCAN at 500 eV (PAW, Γ point, dipole correction) then relaxed it for up to 12 steps, towards 0.12 eV/Å. Atoms tagged 0 stayed where the potentials put them, and those tagged 2 moved as one body. The undoped stacks' and crystalline oxides' values were calculated beforehand in the DFT code, with the same PAW files. A threshold shift is the vacuum step of a blank, which is the same stack with a layer of HfO₂, less this stack's. The blank's layer has as many cations as this one. What HSE06 adds to the blank is taken from a blank with eight. No cell was tested for whether bonds still join the silica to the hafnia.", "check_against_measurements": "At this dose the method failed its check. With La, Al and Y, mean shifts from the blank were 0.165 V off, where predicting no shift gives 0.166, though the three came out in the measured order. From the stack with no layer, which wasn't the check's zero, they were 0.05 V off. The measured values were interpolated or scaled from other doses, and the other elements and quantities are unchecked at this one. No measured shift was compared for In. No measured shift was compared for Li.", "limits": "There is no silicon channel, gate metal or fixed charge, and the layer was put at the interface by hand. The potentials have no explicit long-range electrostatics. PET-MAD's energies favour large dipoles more than r²SCAN's do, so it probably exaggerates differences between layers. The slab's free faces can set its gap. The melt's height is fixed by an assumed volume for each oxide, which the added thickness mostly repeats.", "note": "This is one small glass. Its step scatters from glass to glass by 0.6 to 1.2 V, depending on the layer, so only the mean of many is a prediction. A state's shares are as the DFT code divides it among the atoms, and another division would give other shares.", "zero_of_the_shifts": "The blank only adds HfO₂ to HfO₂, which should shift nothing, yet its vacuum step lies 0.21 ± 0.05 V from that of the stack with no layer, for an unknown cause. So the zero of these shifts is unsure by about that much, and those from the blank were mostly more negative than the measured ones.", "threshold_shift_of_all_cells_V": {"mean": -0.477, "standard_error": 0.083, "cells": 128, "mean_from_the_stack_with_no_layer": -0.264}, "r2SCAN": {"vacuum_step_hafnia_less_silica_eV": -1.031, "slab_gap_eV": 3.933, "highest_filled_state_shares": {"O": 0.96, "Si": 0.0, "Hf": 0.04, "Li": 0.0, "In": 0.0}, "lowest_empty_state_shares": {"O": 0.51, "Si": 0.03, "Hf": 0.22, "Li": 0.01, "In": 0.22}, "threshold_shift_V": -0.568, "largest_force_left_eV_per_angstrom": 0.075, "dopants": {"In": {"effective_coordination_number": 4.84, "oxygen_bond_angstrom": 2.12, "share_of_its_oxygens_on_Si": 0.6, "share_of_its_oxygens_on_Hf": 0.5}, "Li": {"effective_coordination_number": 3.25, "oxygen_bond_angstrom": 1.999, "share_of_its_oxygens_on_Si": 0.86, "share_of_its_oxygens_on_Hf": 0.14}}, "Si_O_Si_bridges": 43, "oxygens_on_one_Si": 10, "O_O_bonds": 0}, "structure_from_the_learned_potentials": {"cell_angstrom": [10.5, 10.5, 28.0], "elements": "O O Si O O Si O Si Si O O O Si O O O O O O O O O O Si O O O O O Si Si O Si Si O O O O Si O O O O Si Si O Si Si Si O O Si Si O Si O O O Si O O O Si O Si O O Si O O O Si O O Hf O O O Hf O Hf O O O O O O Hf O O Hf O O O O O Hf O Hf O Hf O Hf O Hf Hf O Hf Hf Hf O Hf O O Hf O O Hf O Hf O Hf O O O O O O O O Hf Hf O Hf O O O O Hf O Hf O O O Li O In O Li In O O", "tags": "10111001000001111011110001100110010111100010001010000010110100100001101012122121121112211211112112221122221222212121212211221221111211122221121211111111", "positions_angstrom": [[7.038, 6.357, 11.083], [4.267, 9.809, 9.053], [3.481, 0.746, 12.158], [1.283, 2.838, 14.105], [2.688, 0.636, 10.716], [1.011, 0.326, 7.006], [6.202, 9.382, 7.133], [7.921, 1.47, 13.518], [4.406, 6.244, 7.475], [1.91, 1.123, 5.905], [3.037, 5.492, 7.866], [6.726, 3.792, 5.445], [10.164, 8.204, 6.893], [0.922, 6.255, 10.392], [9.129, 2.43, 14.077], [2.521, 7.596, 12.796], [8.562, 4.184, 11.425], [7.624, 4.59, 7.863], [2.375, 8.555, 10.27], [8.278, 10.449, 13.963], [3.513, 2.359, 12.529], [2.77, 0.019, 13.372], [8.337, 10.475, 8.124], [10.288, 6.881, 9.435], [7.386, 8.302, 9.172], [1.993, 3.982, 9.633], [7.115, 8.902, 11.73], [5.408, 3.419, 7.727], [9.9, 5.67, 8.429], [3.16, 7.632, 11.359], [5.58, 9.179, 12.268], [10.489, 1.35, 7.712], [3.357, 1.663, 6.431], [2.015, 5.141, 10.752], [8.288, 2.269, 6.792], [1.89, 4.445, 12.196], [3.371, 6.064, 10.804], [3.511, 4.185, 14.377], [7.701, 7.807, 10.669], [9.252, 4.658, 5.941], [2.946, 2.609, 7.712], [0.332, 9.541, 6.28], [4.745, 8.041, 11.419], [2.288, 4.052, 8.041], [7.985, 3.82, 6.473], [8.599, 2.178, 9.427], [7.88, 2.874, 10.715], [4.647, 9.438, 7.512], [2.747, 9.981, 9.587], [0.233, 6.815, 6.258], [1.908, 10.267, 8.23], [6.268, 4.406, 8.716], [8.918, 1.454, 8.03], [4.84, 5.424, 6.109], [2.526, 3.413, 13.262], [10.433, 8.205, 8.508], [0.189, 2.262, 16.357], [6.495, 3.598, 10.1], [7.622, 9.087, 7.787], [9.264, 7.408, 10.604], [4.16, 0.255, 6.659], [5.475, 5.844, 8.683], [7.626, 5.287, 12.215], [4.175, 7.852, 7.265], [10.364, 5.351, 6.897], [8.543, 8.26, 6.734], [1.026, 4.237, 7.04], [10.378, 2.994, 14.941], [2.745, 1.055, 18.21], [4.233, 2.712, 5.515], [7.768, 1.761, 11.89], [5.255, 3.833, 6.13], [4.26, 5.845, 16.92], [6.732, 0.756, 22.494], [8.102, 1.043, 18.423], [6.735, 4.255, 22.504], [1.481, 0.754, 22.495], [5.491, 9.358, 16.823], [2.777, 9.496, 22.126], [6.224, 4.692, 12.785], [9.97, 5.964, 18.309], [9.502, 2.504, 20.735], [5.316, 0.824, 18.793], [6.461, 1.768, 14.184], [5.278, 8.99, 13.848], [9.174, 7.756, 22.547], [6.78, 6.002, 20.543], [6.643, 4.379, 17.58], [7.823, 3.029, 18.144], [6.777, 9.505, 20.537], [3.498, 6.324, 18.733], [10.084, 0.996, 18.817], [8.084, 9.4, 17.946], [7.894, 6.06, 17.818], [6.781, 2.512, 20.541], [10.128, 4.557, 15.287], [2.646, 5.216, 16.038], [1.529, 6.0, 20.543], [2.779, 2.499, 22.128], [6.733, 7.757, 22.496], [6.795, 8.045, 17.56], [8.12, 0.952, 16.533], [8.028, 9.502, 22.121], [4.249, 9.498, 20.735], [0.115, 0.753, 21.021], [8.03, 2.502, 22.125], [2.831, 9.43, 16.364], [8.029, 6.002, 22.128], [2.778, 5.997, 22.13], [0.114, 7.752, 21.022], [3.922, 7.75, 22.553], [4.216, 2.51, 18.236], [3.927, 4.248, 22.555], [7.047, 4.79, 15.616], [5.363, 7.75, 21.025], [0.102, 9.451, 16.104], [4.252, 6.0, 20.742], [8.639, 5.996, 15.277], [1.481, 7.749, 22.498], [0.118, 4.253, 21.025], [2.599, 3.537, 17.427], [8.742, 9.723, 15.787], [9.174, 0.75, 22.546], [9.5, 9.504, 20.729], [0.092, 4.1, 18.858], [3.922, 0.744, 22.548], [1.532, 2.509, 20.542], [2.759, 8.155, 18.542], [5.296, 3.017, 16.649], [10.093, 6.792, 16.492], [3.925, 9.754, 18.014], [5.368, 4.252, 21.029], [5.027, 4.322, 18.935], [0.98, 2.348, 18.129], [7.724, 7.886, 15.712], [4.254, 2.502, 20.741], [1.527, 9.5, 20.539], [9.177, 4.251, 22.549], [5.363, 0.75, 21.023], [1.703, 5.964, 17.733], [1.252, 8.094, 16.989], [1.484, 4.252, 22.503], [2.169, 7.052, 15.442], [9.502, 6.002, 20.739], [5.847, 10.453, 14.963], [8.496, 6.061, 13.329], [3.169, 8.76, 14.363], [0.069, 7.715, 18.878], [5.213, 5.858, 11.35], [5.649, 3.608, 14.482], [5.22, 7.604, 18.87], [5.002, 0.167, 11.873]]}, "structure_after_r2SCAN": {"cell_angstrom": [10.5, 10.5, 28.0], "elements": "O O Si O O Si O Si Si O O O Si O O O O O O O O O O Si O O O O O Si Si O Si Si O O O O Si O O O O Si Si O Si Si Si O O Si Si O Si O O O Si O O O Si O Si O O Si O O O Si O O Hf O O O Hf O Hf O O O O O O Hf O O Hf O O O O O Hf O Hf O Hf O Hf O Hf Hf O Hf Hf Hf O Hf O O Hf O O Hf O Hf O Hf O O O O O O O O Hf Hf O Hf O O O O Hf O Hf O O O Li O In O Li In O O", "tags": "10111001000001111011110001100110010111100010001010000010110100100001101012122121121112211211112112221122221222212121212211221221111211122221121211111111", "positions_angstrom": [[7.044, 6.361, 11.023], [4.267, 9.809, 9.053], [3.497, 0.774, 12.106], [1.292, 2.876, 14.009], [2.673, 0.641, 10.689], [1.011, 0.326, 7.006], [6.202, 9.382, 7.133], [7.946, 1.478, 13.467], [4.406, 6.244, 7.475], [1.91, 1.123, 5.905], [3.037, 5.492, 7.866], [6.726, 3.792, 5.445], [10.164, 8.204, 6.893], [0.941, 6.269, 10.367], [9.156, 2.449, 13.993], [2.534, 7.622, 12.733], [8.572, 4.194, 11.376], [7.624, 4.59, 7.863], [2.377, 8.547, 10.221], [8.329, 10.456, 13.863], [3.533, 2.389, 12.447], [2.797, 0.069, 13.335], [8.337, 10.475, 8.124], [10.288, 6.881, 9.435], [7.386, 8.302, 9.172], [1.996, 3.978, 9.629], [7.13, 8.908, 11.709], [5.408, 3.419, 7.727], [9.9, 5.67, 8.429], [3.179, 7.637, 11.302], [5.591, 9.194, 12.213], [10.489, 1.35, 7.712], [3.357, 1.663, 6.431], [2.035, 5.16, 10.72], [8.288, 2.269, 6.792], [1.911, 4.495, 12.168], [3.395, 6.073, 10.749], [3.553, 4.195, 14.29], [7.718, 7.813, 10.659], [9.252, 4.658, 5.941], [2.946, 2.609, 7.712], [0.332, 9.541, 6.28], [4.762, 8.051, 11.362], [2.288, 4.052, 8.041], [7.985, 3.82, 6.473], [8.599, 2.178, 9.427], [7.874, 2.881, 10.695], [4.647, 9.438, 7.512], [2.748, 9.983, 9.574], [0.233, 6.815, 6.258], [1.908, 10.267, 8.23], [6.268, 4.406, 8.716], [8.918, 1.454, 8.03], [4.84, 5.424, 6.109], [2.553, 3.434, 13.196], [10.433, 8.205, 8.508], [0.278, 2.304, 16.256], [6.484, 3.587, 10.089], [7.622, 9.087, 7.787], [9.282, 7.417, 10.609], [4.16, 0.255, 6.659], [5.475, 5.844, 8.683], [7.64, 5.301, 12.155], [4.175, 7.852, 7.265], [10.364, 5.351, 6.897], [8.543, 8.26, 6.734], [1.026, 4.237, 7.04], [10.397, 3.026, 14.859], [2.863, 1.104, 18.105], [4.233, 2.712, 5.515], [7.756, 1.768, 11.853], [5.255, 3.833, 6.13], [4.356, 5.875, 16.788], [6.857, 0.8, 22.34], [8.199, 1.154, 18.271], [6.86, 4.3, 22.35], [1.606, 0.798, 22.34], [5.587, 9.431, 16.712], [2.902, 9.54, 21.971], [6.236, 4.704, 12.712], [10.083, 5.996, 18.143], [9.627, 2.548, 20.581], [5.449, 0.885, 18.654], [6.488, 1.753, 14.139], [5.302, 8.994, 13.789], [9.299, 7.8, 22.392], [6.905, 6.046, 20.388], [6.717, 4.481, 17.438], [7.915, 3.143, 17.985], [6.902, 9.55, 20.383], [3.595, 6.356, 18.609], [10.187, 1.055, 18.68], [8.181, 9.513, 17.808], [8.005, 6.128, 17.636], [6.906, 2.556, 20.386], [10.103, 4.577, 15.216], [2.736, 5.263, 15.931], [1.654, 6.044, 20.388], [2.904, 2.544, 21.974], [6.858, 7.801, 22.342], [6.9, 8.14, 17.444], [8.267, 1.054, 16.391], [8.153, 9.546, 21.967], [4.374, 9.542, 20.581], [0.24, 0.798, 20.867], [8.154, 2.546, 21.971], [2.914, 9.505, 16.28], [8.154, 6.047, 21.973], [2.903, 6.042, 21.976], [0.239, 7.797, 20.867], [4.047, 7.794, 22.398], [4.329, 2.557, 18.115], [4.052, 4.292, 22.4], [7.08, 4.88, 15.477], [5.488, 7.794, 20.87], [0.213, 9.506, 15.961], [4.376, 6.044, 20.588], [8.688, 6.072, 15.18], [1.606, 7.794, 22.343], [0.243, 4.297, 20.871], [2.709, 3.595, 17.334], [8.854, 9.791, 15.687], [9.298, 0.794, 22.392], [9.625, 9.548, 20.575], [0.199, 4.138, 18.715], [4.046, 0.789, 22.394], [1.656, 2.554, 20.387], [2.872, 8.178, 18.412], [5.384, 3.071, 16.521], [10.207, 6.853, 16.336], [4.012, 9.802, 17.911], [5.493, 4.296, 20.874], [5.126, 4.379, 18.797], [1.098, 2.393, 18.009], [7.814, 7.974, 15.61], [4.379, 2.547, 20.587], [1.652, 9.545, 20.384], [9.302, 4.295, 22.394], [5.488, 0.794, 20.868], [1.791, 6.003, 17.605], [1.334, 8.151, 16.881], [1.609, 4.297, 22.349], [2.279, 7.107, 15.348], [9.626, 6.047, 20.584], [5.89, 10.444, 14.916], [8.513, 6.104, 13.238], [3.196, 8.801, 14.288], [0.169, 7.751, 18.726], [5.223, 5.893, 11.344], [5.698, 3.612, 14.402], [5.336, 7.631, 18.724], [5.008, 0.176, 11.809]]}, "run_times": ["melt and quench of 2 cells with the learned potential PET-MAD, 64 runs (152 atoms): 3,425 to 6,943 s each on 4 vCPUs (AMD EPYC, Intel Xeon).", "r²SCAN relaxation, 128 runs (152 atoms): 103 to 882 s each on 16 vCPUs (AMD EPYC, Intel Xeon).", "HSE06 single point, 4 runs (152 atoms): 341 to 690 s each on 16 vCPUs (AMD EPYC, Intel Xeon)."]}